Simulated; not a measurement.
{"formula": "LaMgAl11O19", "space_group": "P6_3mc", "property": "spin–orbit splittings at the band edges", "method": {"name": "r²SCAN with spin–orbit coupling", "program": "dft", "known_error": "In our tests on 11 semiconductors with no atom heavier than tellurium, r²SCAN's split-off energies were typically 5% under the measured ones (in Carrier and Wei, arXiv:cond-mat/0403409), while its gaps are usually too narrow, and its spin splittings have had only one test against measurement (Sakano et al., arXiv:1205.3005)."}, "notes": ["The bands, and so the gap, were made self-consistent with spin–orbit coupling, with no atom moved.", "The remaining notes are on the crystal's structure and ground state.", "The gap in r²SCAN is typically 20 to 30% too narrow, by our tests."], "structure": {"cell": {"a": 5.587, "c": 22.082}, "sites": [["La", "2b", "1/3", "2/3", 0.0005], ["Mg", "2b", "1/3", "2/3", 0.2759], ["Al", "2a", 0, 0, 0.252], ["Al", "2a", 0, 0, 0.4859], ["Al", "2b", "1/3", "2/3", 0.4374], ["Al", "2b", "1/3", "2/3", 0.5585], ["Al", "2b", "1/3", "2/3", 0.7233], ["Al", "6c", 0.1668, 0.8332, 0.8561], ["Al", "6c", 0.1685, 0.8315, 0.1411], ["O", "2a", 0, 0, 0.1037], ["O", "2a", 0, 0, 0.4026], ["O", "2b", "1/3", "2/3", 0.1871], ["O", "2b", "1/3", "2/3", 0.8051], ["O", "6c", 0.148, 0.852, 0.3054], ["O", "6c", 0.1566, 0.8434, 0.6983], ["O", "6c", 0.1805, 0.8195, 0.4981], ["O", "6c", 0.4935, 0.5065, 0.9002], ["O", "6c", 0.4963, 0.5037, 0.0972]], "relaxed_in": "r²SCAN", "starting_structure": "a calculated one from the Materials Project"}, "values": {"r²SCAN_gap_without_the_coupling_eV": 4.97, "r²SCAN_gap_with_the_coupling_eV": 4.92, "valence_top_at": "Γ", "conduction_bottom_at": "K", "valence_spin_splitting_meV": 0, "valence_spin_splitting_coefficient_α_eV_Å": "under 0.05", "conduction_spin_splitting_meV": 0}, "ground_state": {"method": "r²SCAN", "program": "dft", "energy_above_hull_meV_per_atom": 0, "magnetic_order": "none"}, "notes_on_the_results": {"notes": ["Without the coupling, neither edge is a threefold level that lies clear of the other bands, so no split-off energy is given.", "Spins at the valence edge: the band's two branches lie within 1 meV of each other. Near Γ they have no splitting that is linear in k, or one with a coefficient under 0.05 eV Å. The fit gives about 0.016, which is too small to be resolved here.", "Spins at the conduction edge: the band's two branches lie within 1 meV of each other. The edge is a valley away from the k-points at which time reversal makes them meet, so it has no linear coefficient."]}, "run_times": {"this_property": ["r²SCAN+SOC single point with band energies (64 atoms, 16 k-points, with a search for the band edges over many further k-points): 2.5 min on 16 vCPUs (AMD EPYC)."]}}